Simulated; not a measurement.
{"formula": "Ag3PSe4", "space_group": "I-42m", "property": "refractive index and optical absorption", "method": {"name": "r²SCAN+rVV10 by independent particles, moved to HSE06's gap, without excitons, local fields, phonons or spin–orbit coupling", "program": "dft", "known_error": "In our tests on 54 crystals with direct gaps over 1.2 eV, it missed the refractive index measured below the gap by 3% on average, while Abbe numbers were about a quarter too high, and absorption near the edge was often only half the measured."}, "notes": ["The onsets share the error of HSE06's gap. In our tests on 80 compounds of Cu or Ag, HSE06 missed the measured gap by 0.35 eV on average, and was usually too narrow.", "The remaining notes are on the crystal's structure and ground state.", "r²SCAN+rVV10 puts Cu's and Ag's filled d levels too high, so such a compound's gap is typically 0.6 to 1.1 eV too narrow, and can close."], "values": {"refractive_index_at_long_wavelengths": 2.86, "electronic_permittivity": 8.16, "refractive_index_at_589_nm": 3.4, "refractive_index_at_589_nm_by_polarisation": {"across c": 3.38, "along c": 3.44}, "birefringence_at_long_wavelengths": 0.001, "birefringence_at_589_nm": 0.061, "abbe_number": null, "onset_of_direct_absorption_at_1_per_μm_eV": 1.42, "onset_above_band_gap_eV": 0.14, "onset_of_direct_absorption_at_10_per_μm_eV": 2.2, "direct_absorption_at_589_nm_per_μm": 7.9, "efficiency_of_an_ideal_solar_cell_0.5_μm_thick_by_direct_absorption_percent": 28.5}, "structure": {"cell": {"a": 5.931, "c": 11.221}, "sites": [["Ag", "2a", 0, 0, 0], ["Ag", "4d", 0, 0.5, 0.25], ["P", "2b", 0, 0, 0.5], ["Se", "8i", 0.2183, 0.2183, 0.386]], "relaxed_in": "r²SCAN+rVV10", "starting_structure": "a calculated one from the Open Quantum Materials Database"}, "ground_state": {"method": "r²SCAN+rVV10", "program": "dft", "energy_above_hull_meV_per_atom": 41, "magnetic_order": "none"}, "notes_on_the_results": {"notes": ["Every transition is moved up by 0.63 eV, which makes the least direct gap 1.38 eV, as in HSE06. The band gap in HSE06 is 1.28 eV, and without phonons nothing is absorbed between the two.", "The transition across r²SCAN+rVV10's least direct gap, at Γ, is allowed: its Kane energy 2|p|²/m is 3.82 eV, as a mean over polarisations (5.7 across c and 0.00 along c). That is summed over the 2 transitions within about 0.03 eV of the lowest. Another strong transition lies only 0.14 eV higher, and isn't counted.", "Some polarisation reaches 1 per μm at 1.40 eV, and at 1.53 eV all of them do, a spread of 0.13 eV. By axis, it is first reached at 1.40 eV across c and 1.53 eV along c.", "Up to 8 eV, the mean ε₂, smoothed, has peaks of 7.3 at 2.5 eV, 9.3 at 3.9 eV, 9.0 at 4.5 eV and 6.8 at 6.5 eV.", "Light of 589 nm lies above the direct gap, so the index there is the real part of a complex one, which we haven't tested and which can change fast with the wavelength. The mean index doesn't rise from 656 nm to 486, where it is 3.27 and 2.99, so it has no Abbe number.", "Sunlight (AM1.5G) offers 36.4 mA/cm² above the band gap of 1.28 eV, of which a film 500 nm thick on a mirror, with no reflection at its front, absorbs 31.6 by direct transitions. With only the radiative loss of a perfect absorber with that gap, a film's efficiency would be 28.5%.", "The remaining notes are on the crystal's structure and ground state.", "Another structure of this formula, one from the Materials Project in space group Pmn2_1, lies 26 meV per atom below the crystal."]}, "run_times": {"this_property": ["HSE06 single point with band energies (8 atoms, 75 k-points, bands at 4 k-points): 39 s on 16 vCPUs (AMD EPYC).", "r²SCAN+rVV10 single point with independent-particle optics, 2 runs (8 atoms, 200 k-points): 34 s (1 k-point for the optics, 13 empty bands) and 4.8 min (37 empty bands) on 4 vCPUs (AMD EPYC).", "Together these used 32 vCPU-minutes."]}}